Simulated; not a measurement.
{"formula": "CaPtNpO6", "space_group": "P-31c", "property": "effective masses", "method": {"name": "r²SCAN without spin–orbit coupling or phonons, as the bare bands' conductivity masses, averaged over each edge's carriers at 300 K", "program": "The DFT code and BoltzTraP2 26.3.1", "known_error": "We have no test on magnets or on bands as narrow as its electrons', whose masses depend strongly on the functional, and whose real carriers often hop as small polarons."}, "notes": ["A carrier's mass is the harmonic mean over directions.", "The distance to the next band is the least at one k-point, among the states within 0.1 eV of the edge.", "A density-of-states mass is that of one band with both spins which would hold as many carriers.", "The moments are held in their order, which a real crystal may have lost at 300 K. Another order, even of nearly the same energy, can halve or double a heavy mass.", "In reality an actinide's 5f bands are much changed by spin–orbit coupling and by correlation, which are left out, so the figures for any edge that is made of them are only a rough guide.", "The remaining notes are on the crystal's structure and ground state.", "A partly filled 5f shell has several states in r²SCAN, and a calculation can end in one that is up to 0.1 eV per atom above the lowest, with another gap and another ranking of the magnetic orders.", "The ground state's moments on neptunium are the spins alone, without the orbital moments that spin–orbit coupling brings. The real moments on neptunium, and their order, may be quite different, or they may vanish.", "r²SCAN puts the filled 5f levels of neptunium too high and the empty ones too low, so the real gap may be much wider than r²SCAN's, as it was by 1.5 to 2 eV in our tests of three dioxides.", "With spin–orbit coupling a gap in r²SCAN is usually too narrow, so it needn't be nearer the real one than the gap without.", "r²SCAN can choose the wrong magnetic order, or give one to a crystal that really has none."], "caution": "Some of these results are doubtful; see the notes after them.", "structure": {"cell": {"a": 5.283, "c": 10.284}, "sites": [["Ca", "2b", 0, 0, 0], ["Pt", "2c", "1/3", "2/3", 0.25], ["Np", "2d", "2/3", "1/3", 0.25], ["O", "12i", 0.0089, 0.3569, 0.1408]], "relaxed_in": "r²SCAN", "starting_structure": "a calculated one from the Alexandria database"}, "values": {"electron_mass_mₑ": 5.6, "electron_masses_by_direction_mₑ": {"in the ab plane": 4.1, "along c": 20}, "electron_density_of_states_mass_mₑ": 7.6, "effective_density_of_conduction_states_at_300_K_per_cm3": 5.3e+20, "conduction_bottom_at": "M", "distance_to_the_next_conduction_band_of_its_spin_eV": 0.0, "distance_to_the_conduction_bottom_of_the_other_spin_eV": 0.09, "hole_mass_mₑ": 2.7, "hole_masses_by_direction_mₑ": {"in the ab plane": 2.6, "along c": 2.8}, "hole_density_of_states_mass_mₑ": 3.1, "effective_density_of_valence_states_at_300_K_per_cm3": 1.3e+20, "valence_top_at": "Γ", "distance_to_the_next_valence_band_of_its_spin_eV": 0.0, "distance_to_the_valence_top_of_the_other_spin_eV": 0.03}, "ground_state": {"method": "r²SCAN", "program": "dft", "energy_above_hull_meV_per_atom": 33, "magnetic_order": "ferromagnetic", "kind_of_order_is_decided_in_this_method": false}, "notes_on_the_results": {"notes": ["Two bands of one spin meet at the valence top, to within 5 meV.", "The gap of these bands, 1.78 eV, is well under HSE06's, 2.99, so their edges may be other states than the real ones, or have other shapes.", "The remaining notes are on the crystal's structure and ground state.", "The magnetic order is undecided, since the lowest states are too close to rank with confidence."]}, "run_times": {"this_property": ["r²SCAN single point with band energies, 5 runs (18 atoms, 196 k-points, spin-polarised): from 34 s (bands at 84 k-points) to 95 s (bands at 320 k-points) on 16 vCPUs (Intel Xeon), summing to 5.0 min.", "BoltzTraP2, band interpolation and Boltzmann transport (18 atoms, 22 bands, 295 irreducible k-points): 8 s on 4 vCPUs (AMD EPYC).", "Together these used 80 vCPU-minutes."]}}